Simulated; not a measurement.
{"formula": "Ba2Rh4InSn", "space_group": "P-3m1", "property": "electric field gradients and quadrupole couplings", "method": {"name": "r²SCAN", "program": "dft", "known_error": "In our tests on 74 crystals, 83 quadrupole couplings of various elements lay typically 10% from the measured ones, and within 25% four times in five, though small ones can be far off."}, "notes": ["The gradients are for atoms at rest. Vzz is the tensor's principal value of largest size. A coupling is the size of eQVzz/h, for the isotope's tabulated quadrupole moment Q (Stone, IAEA, INDC(NDS)-0833, 2021). A site's number counts its element's sites in the structure's order.", "Spin–orbit coupling is left out, which can move the gradients at and beside In and Sn. In our tests it moved some heavy elements' by next to nothing, and Bi's in Bi₂Se₃ by over half."], "caution": "Some of these results are doubtful; see the notes after them.", "values": {"sites": {"Ba": {"Vzz_1e21_V_per_m2": -15.6, "asymmetry": 0.0, "isotope": "137Ba", "quadrupole_coupling_size_MHz": 88.9, "highest_NQR_line_MHz": 44.4}, "Rh1": {"Vzz_1e21_V_per_m2": 5.82, "asymmetry": 0.0}, "Rh2": {"Vzz_1e21_V_per_m2": -4.1, "asymmetry": 0.0}, "In": {"Vzz_1e21_V_per_m2": 28.5, "asymmetry": 0.0, "Vzz_axis": "along c", "isotope": "115In", "quadrupole_coupling_size_MHz": 531, "highest_NQR_line_MHz": 88.6}, "Sn": {"Vzz_1e21_V_per_m2": 13.3, "asymmetry": 0.0}}}, "structure": {"cell": {"a": 4.595, "c": 11.189}, "sites": [["Ba", "2d", "1/3", "2/3", 0.2583], ["Rh", "2d", "1/3", "2/3", 0.5395], ["Rh", "2d", "1/3", "2/3", 0.9878], ["In", "1a", 0, 0, 0], ["Sn", "1b", 0, 0, 0.5]], "relaxed_in": "r²SCAN", "starting_structure": "a calculated one from the Open Quantum Materials Database"}, "ground_state": {"method": "r²SCAN", "program": "dft", "energy_above_hull_meV_per_atom": 10, "magnetic_order": "none"}, "notes_on_the_results": {"notes": ["By Löwdin's projections, In's p orbital along the axis of Vzz holds 0.56 electrons, and the two across it 0.78 each on average. These counts move charge from anions to cations, so they compare only between sites with like neighbours, and to about 0.03 electron. In our tests such counts followed large changes of a gradient, but not always those of about 10%.", "At Ba, Rh1, Rh2 and Sn, a coarser mesh of k-points may change the gradient by up to a quarter, or by 0.04 × 10²¹ V/m² where it is small."]}, "run_times": {"this_property": ["r²SCAN single point with electric field gradients, 2 runs (8 atoms): 10 s (1,125 k-points) and 15 s (1,944 k-points) on 16 vCPUs (AMD EPYC).", "r²SCAN single point (8 atoms, 605 k-points): 19 s on 4 vCPUs (AMD EPYC).", "Together these used 7.9 vCPU-minutes."]}}